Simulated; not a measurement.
{"property": "formation energy and charge levels of a defect in a 2D semiconductor or insulator", "host": "monolayer MoSe₂ (2H)", "formula": "MoSe2", "defect": "S on a site of Se beside S on a site of Se across the layer", "symbol": "S_Se–S_Se(across)", "series": ["Atoms on a site of Se, beside another of the same across the layer, in monolayer MoSe₂, with what is put in changing", "Monolayers with S on the site of an anion beside S on the site of an anion across the layer, with the host changing"], "method": "Plane-wave PAW DFT in our DFT code, on a free-standing monolayer that repeats only in its plane, with no symmetry and no vibrations. r²SCAN+rVV10 made 54 rough relaxations in a cell of 48 sites at one k-point, from different sites, remade bonds, random moves and net spins, and from the lowest neutral shapes among 120 relaxations in a learned potential. The search had no starts from the learned potential PET-MAD. In 3,051 other cases its starts gave a neutral form over 0.1 eV (4% of a typical gap) below the other first starts' in 1.0%, and such a form of another defect in 2.4%. That test covered only neutral states. r²SCAN+rVV10 relaxed the lowest few at each charge in the main cell of 108 sites at Γ, and HSE06, which has no dispersion here, relaxed the lowest few of those, and each charge's shape at the next. r²SCAN+rVV10 also tried HSE06's lowest. rev-vdW-DF2 relaxed only r²SCAN+rVV10's lowest, or failing that HSE06's. Each of these three functionals has its own lattice, which is held. Forces were brought under 0.025 eV/Å. The charges from −2 to +2 were tried. The screened hybrid is a single point on HSE06's structure. It is r²SCAN with a share of exact exchange that follows the sheet's calculated screening, from 6% at short range to 100% at long range. Spin–orbit coupling is only in the values that name it, which are single points with any moment along the normal. Each listed charge's lowest state in the main cell was tested by our DFT code's search for lower electronic states. A charged cell is corrected to a lone defect by our own form of the dielectric-slab correction (after Komsa and others, Phys. Rev. X 4, 031044), with r²SCAN+rVV10's static polarisabilities and the far atoms' potentials.", "lab_check_and_known_error": "This kind missed its lab check for levels, sites and ionisation energies, and passed it for the type of doping. The levels were measured by tunnelling in Mo and W dichalcogenides on substrates, while these sheets are free, and are themselves uncertain by 0.1 to 0.35 eV. With spin–orbit shifts added, HSE06's one-electron levels missed 21 measured depths by 0.30 eV on average (14% of the gap, against a mark of 10%), mostly by being shallower, and ordered 87% of clearly different pairs rightly. Its charge transition levels missed 12 by 0.29 eV (15%), the screened hybrid's by 0.27 (14%), and both ordered only 55% rightly. HSE06 had the measured type of doping in 24 of 26 cases, and the site, shape or spin in 10 of 14, some of them measured on thicker crystals, and two hosts' ionisation energies missed by 3% on average. Before doubtful measurements were set aside those were 25 of 29, 10 of 15 and, for three hosts, 6%. No formation energy was checked against a measurement. In r²SCAN+rVV10, and mostly in Mo and W dichalcogenides, a cell about twice as large moved formation energies and levels by 0.02 eV on average (under 1% of the mean energy or gap), though a shallow carrier's can move by 0.2. In that functional VASP repeated 49 formation energies to 0.02 eV on average (0.7% of their mean size), and 99 levels to under 0.01 eV (0.3% of the gap). In 59 cases from across this kind, a search with three times the starts found an HSE06 state that was over 0.1 eV lower (4% of a typical gap) at 10 of 195 charges, by up to 0.85 eV, though at none in a Mo or W dichalcogenide.", "definitions": "A defect counts as named while its guests stay near their sites and no other atom leaves its own by most of a bond. Other defects of the same atoms, such as swaps, weren't searched in full. Charge transition levels are thermodynamic, between the lowest shapes and spins found at each charge, and include the weakly screened energy of charging a sheet in vacuum. Of the band gaps, only the screened hybrid's and G₀W₀'s have that energy too, so a level just beyond another method's edge (a negative depth) can be inside a free sheet's gap. The screened hybrid's depths can be a few tenths of an eV too large, as its gap is mostly wider than G₀W₀'s and lacks spin–orbit coupling. A substrate or a dielectric would narrow the gap, and make donors and acceptors shallower. A carrier spreads over the cell if its mean weight on the outer half of the atoms is over 60% of that on all. A charge that is only such a carrier isn't counted, and a method that doesn't hold a charge has no value for its levels. A defect that is positive at mid-gap acts as a donor, and one that is negative as an acceptor, while a neutral one may still be a deep trap. There two charges are given where a level lies within 0.1 eV, and a neutral defect's spread carrier counts as given up. The screening length is 2π times the in-plane polarisability. One-electron levels are Kohn–Sham eigenvalues above that method's valence band, aligned by the far atoms with no charge correction. They're among the ten bands on either side of the last filled one, less those that spread over the cell. Without spin or spin–orbit coupling each holds two electrons. HSE06's solid reservoirs have r²SCAN+rVV10's cells, which are scaled to its own minimum unless they hold layers, chains or molecules. In a limit that is rich in one of the host's elements, the monolayer sets the other's, and no further compound is considered. A method in which the monolayer is unstable against its elements has no such limits. Heights count from the bent sheet, and nearest atoms are in Å from the defect's middle, with z along the normal. Moments are Hirshfeld's. A small v is a vacancy.", "notes": ["At the charge +2, r²SCAN+rVV10 didn't hold a further hole at the defect.", "At the charge +1, r²SCAN+rVV10 didn't hold a further hole at the defect.", "At the charge -1, HSE06 didn't hold a further electron at the defect.", "At the charge -2, r²SCAN+rVV10 didn't hold a further electron at the defect."], "host_values": {"lattice_constants_Å": {"HSE06": [3.281], "r²SCAN+rVV10": [3.304], "rev-vdW-DF2": [3.304]}, "bonds_in_HSE06_Å": {"Mo–Se": [2.51]}, "band_gap_eV": {"HSE06": 1.98, "screened hybrid": 2.44, "r²SCAN+rVV10": 1.57, "rev-vdW-DF2": 1.49, "r²SCAN+rVV10 with spin–orbit coupling": 1.46, "G₀W₀ from r²SCAN, on HSE06's structure": 2.18}, "valence_band_from_the_vacuum_eV": {"HSE06": -5.72, "screened hybrid": -5.99, "r²SCAN+rVV10": -5.58, "rev-vdW-DF2": -5.53, "r²SCAN+rVV10 with spin–orbit coupling": -5.48}, "static_screening_length_in_r²SCAN+rVV10_Å": 49.5, "carriers_trapped_by_the_perfect_sheet": {"about": "In the same cells and methods, the sheet with no defect was searched for a pair of holes or of electrons that traps itself, from joined atoms and broken bonds, and in HSE06 for a single carrier, from a few distortions. A positive depth means that they are lower trapped than in the band, and a negative one that the state is metastable. No barrier to trapping was calculated, and none of this was checked against a measurement.", "states": [{"carriers": "an electron", "structure_in_HSE06": "No bond is made or broken. The largest moment is 0.53 μB, on Mo.", "transition": "(0/-1)", "below_the_conduction_band_eV": {"HSE06": -0.29, "screened hybrid": -0.07}}]}, "formation_energy_eV_per_formula_unit": {"HSE06": -2.31, "r²SCAN+rVV10": -2.05, "rev-vdW-DF2": -1.85}}, "formation_energy_when_neutral_eV": {"from α-S and solid Se (P3_121)": {"HSE06": -0.6, "r²SCAN+rVV10": -0.71, "rev-vdW-DF2": -0.82}, "on the two limits": "They are lower bounds, since a guest's own compounds with the host's elements may form first, which can raise them by several eV.", "Mo-rich, with S from α-S": {"HSE06": -2.91, "r²SCAN+rVV10": -2.76, "rev-vdW-DF2": -2.67}, "Se-rich, with S from α-S": {"HSE06": -0.6, "r²SCAN+rVV10": -0.71, "rev-vdW-DF2": -0.82}}, "energy_to_part_it_into_its_two_neutral_defects_eV": {"HSE06": -0.01, "r²SCAN+rVV10": -0.01, "rev-vdW-DF2": -0.01}, "charge_with_the_Fermi_level_at_mid_gap": {"HSE06": "0", "screened hybrid": "0", "r²SCAN+rVV10": "0", "rev-vdW-DF2": "0"}, "charges_stable_within_the_gap": {"HSE06": [0], "screened hybrid": [0]}, "charge_transition_levels": [], "agreement_of_the_methods": "HSE06, r²SCAN+rVV10 and rev-vdW-DF2 agree on the sign of the formation energy from the elements, and span 0.22 eV, or 27% of the largest. HSE06, screened hybrid, r²SCAN+rVV10 and rev-vdW-DF2 agree on its charge at mid-gap.", "states": [{"charge": 0, "method": "HSE06", "net_spin_μB": 0, "structure": "One S lies 0.13 Å inwards from a site of Se, with 3 Mo at 2.39 Å. One S lies 0.12 Å inwards from a site of Se, with 3 Mo at 2.39 Å. The two sites are 3.30 Å apart, one above the other. The S and the other S are 3.05 Å apart.", "Bader_charges_e": ["S -0.71", "S -0.71"], "one_electron_levels_in_the_gap_eV": {"HSE06": [], "r²SCAN+rVV10 with spin–orbit coupling": []}, "nearest_atoms": ["S 0.00 0.00 1.52", "S 0.00 0.00 -1.53", "Mo -1.59 0.92 -0.01", "Mo 0.00 -1.84 -0.01", "Mo 1.60 0.92 0.00", "Se -1.63 2.82 1.65", "Se 1.63 -2.82 1.65", "Se 3.26 0.00 1.65", "Se 1.63 2.82 1.65", "Se -3.26 0.00 1.64", "Se -1.63 -2.82 1.64", "Se -3.26 0.00 -1.66", "Se -1.63 -2.82 -1.66", "Se -1.63 2.82 -1.65", "Se 1.63 -2.82 -1.65", "Se 3.26 0.00 -1.65", "Se 1.63 2.82 -1.65"]}], "run_times": ["r²SCAN+rVV10 single point in our DFT code (48 atoms): 16 s on 4 vCPUs (AMD EPYC).", "r²SCAN+rVV10 rough relaxations of the search, up to eight in turn, in our DFT code, 14 runs (48 atoms): 27 to 1,434 s each on 4 vCPUs (AMD EPYC 9755).", "relaxations with a learned potential, and not DFT (48 atoms): 2 s on one shared H100.", "r²SCAN+rVV10 single point in our DFT code, 3 runs (108 atoms): 37 to 103 s each on 16 vCPUs (AMD EPYC, AMD EPYC 9755).", "r²SCAN+rVV10 relaxation in our DFT code, 6 runs (108 atoms): 88 to 287 s each on 16 vCPUs (AMD EPYC 9755, Intel Xeon 6975P-C).", "HSE06 single point in our DFT code (108 atoms): 18 s on one H200.", "HSE06 relaxation in our DFT code, 2 runs (108 atoms): 25 to 31 s each on one H100.", "HSE06 search for a lower electronic state in our DFT code (108 atoms): 53 s on one H100.", "r²SCAN+rVV10 search for a lower electronic state in our DFT code (108 atoms): 842 s on 16 vCPUs (AMD EPYC 9755).", "screened hybrid single point in our DFT code (108 atoms): 23 s on one H200.", "screened hybrid single point with a search for a lower electronic state in our DFT code (108 atoms): 41 s on one H100.", "rev-vdW-DF2 single point in our DFT code (108 atoms): 30 s on 16 vCPUs (AMD EPYC).", "rev-vdW-DF2 relaxation with a search for a lower electronic state in our DFT code (108 atoms): 110 s on 16 vCPUs (AMD EPYC 9755).", "r²SCAN+rVV10 spin–orbit single point in our DFT code (108 atoms): 14 s on one H200.", "r²SCAN+rVV10 spin–orbit single point with a search for a lower electronic state in our DFT code (108 atoms): 26 s on one H100."]}